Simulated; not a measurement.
{"formula": "BaV2O6", "space_group": "C2/m", "property": "phonon spectrum", "method": {"name": "harmonic phonons by finite displacements in r²SCAN", "program": "Our DFT code for the forces and phonopy 4.13 for the interpolation, with our own scripts for the force constants and sums", "known_error": "In our tests of r²SCAN, 11 of 136 crystals with a measured structure had an imaginary mode, and in 7 crystals whose lowest mode was at 20i to 73i cm⁻¹, VASP's lay within 9 cm⁻¹ of it."}, "notes": ["The force constants are from frozen waves at 6 distinct wavevectors, on a superlattice that is at least 7 Å across.", "The LO–TO splitting is from Born charges and ε∞ found by perturbation theory in our DFT code with r²SCAN.", "The optical frequencies at Γ are without the shift of the longitudinal modes.", "The zone's boundary is listed only where a wave doubles the cell.", "The dispersion's lines are in the reciprocal axes of the conventional cell, and run from Γ up to the wave that doubles the primitive cell. A point with * is interpolated, which is least sure for the lowest branches, and can make a real mode imaginary. At ζ = 0 the longitudinal modes have their shift for that direction. On a superlattice under 10 Å across, a low mode with * can be off by half or more, as one was in our test of HfVGe. A mode with * that lies below the lowest calculated one may be the interpolation's own error.", "A negative frequency is an imaginary one.", "Wavevectors q are in the reciprocal axes of the conventional cell.", "The remaining notes are on the crystal's structure and ground state.", "In our tests on thirteen oxides of pentavalent V, the gap in r²SCAN was from 13% narrower than the measured one to 30% wider, and more often wider."], "caution": "Some of these results are doubtful; see the notes after them.", "structure": {"cell": {"a": 11.027, "b": 3.754, "c": 7.477, "beta": 102.52}, "sites": [["Ba", "2a", 0, 0, 0], ["V", "4i", 0.2341, 0, 0.6564], ["O", "4i", 0.0984, 0, 0.7062], ["O", "4i", 0.2485, 0, 0.4015], ["O", "4i", 0.3436, 0, 0.8507]], "relaxed_in": "r²SCAN", "starting_structure": "a guess, made by putting other elements into another crystal's structure, and relaxing or resizing it with learned potentials"}, "values": {"has_imaginary_modes": true, "most_imaginary_frequency_cm-1": -34, "most_imaginary_at": "q = (1/2, 1/2, 0)", "highest_frequency_cm-1": 1040, "optical_frequencies_at_gamma_cm-1": [60, 90, 117, 120, 124, 157, 161, 214, 218, 244, 276, 303, 324, 348, 387, 426, 432, 569, 626, 668, 836, 894, 956, 998], "highest_longitudinal_frequency_at_gamma_cm-1": 1038, "frequencies_at_zone_boundary_cm-1": {"q = (1/2, 1/2, 0)": [-34, 39, 76, 104, 116, 124, 151, 193, 193, 243, 246, 261, 281, 342, 345, 351, 357, 394, 406, 508, 515, 705, 710, 850, 864, 960, 977], "q = (1/2, 1/2, 1/2)": [-28, 47, 83, 96, 113, 127, 153, 184, 197, 244, 258, 263, 271, 341, 343, 350, 367, 392, 396, 507, 510, 709, 710, 856, 859, 965, 972], "q = (1, 0, 1/2)": [-25, 11, 36, 59, 95, 115, 123, 123, 154, 173, 214, 219, 238, 275, 305, 322, 350, 386, 426, 427, 569, 640, 668, 847, 933, 978, 1033], "q = (1, 0, 0)": [26, 54, 63, 71, 77, 108, 123, 135, 153, 171, 214, 219, 237, 284, 297, 311, 353, 400, 429, 433, 568, 626, 668, 867, 887, 1008, 1029], "q = (0, 0, 1/2)": [38, 58, 65, 70, 83, 92, 123, 140, 156, 164, 215, 217, 252, 286, 300, 310, 358, 389, 424, 429, 569, 659, 668, 900, 900, 985, 996]}, "dispersion_cm-1": {"(ζ, 0, 0)": {"ζ = 0": [0, 0, 0, 62, 90, 117, 124, 157, 158, 165, 214, 218, 244, 276, 303, 324, 353, 388, 426, 432, 569, 627, 668, 875, 894, 998, 1032], "ζ = 5/12*": [-27, 31, 32, 66, 86, 117, 124, 142, 159, 173, 214, 218, 241, 279, 300, 319, 354, 391, 427, 432, 568, 626, 668, 871, 892, 1002, 1031], "ζ = 1/2*": [-27, 37, 37, 68, 84, 116, 124, 139, 158, 173, 214, 218, 240, 280, 300, 318, 354, 393, 427, 432, 568, 626, 668, 870, 891, 1003, 1030], "ζ = 1": [26, 54, 63, 71, 77, 108, 123, 135, 153, 171, 214, 219, 237, 284, 297, 311, 353, 400, 429, 433, 568, 626, 668, 867, 887, 1008, 1029]}, "(0, ζ, 0)": {"ζ = 0": [0, 0, 0, 60, 91, 117, 120, 124, 157, 161, 218, 242, 244, 303, 324, 348, 370, 387, 432, 569, 626, 668, 680, 836, 894, 956, 998], "ζ = 5/12*": [-38, 46, 81, 97, 114, 120, 152, 174, 202, 238, 255, 267, 269, 338, 339, 355, 357, 385, 413, 512, 527, 704, 715, 855, 859, 956, 978], "ζ = 1/2*": [-36, 43, 77, 108, 112, 118, 151, 189, 199, 240, 249, 265, 277, 344, 344, 350, 359, 395, 406, 503, 520, 707, 709, 853, 861, 960, 977], "ζ = 1": [26, 54, 63, 71, 77, 108, 123, 135, 153, 171, 214, 219, 237, 284, 297, 311, 353, 400, 429, 433, 568, 626, 668, 867, 887, 1008, 1029]}, "(0, 0, ζ)": {"ζ = 0": [0, 0, 0, 69, 90, 117, 124, 124, 157, 195, 214, 218, 244, 276, 303, 324, 348, 387, 426, 432, 569, 659, 668, 894, 905, 983, 998], "ζ = 1/4*": [27, 38, 43, 70, 85, 107, 123, 131, 156, 182, 214, 218, 248, 280, 301, 318, 353, 388, 427, 428, 569, 659, 668, 895, 904, 984, 997], "ζ = 1/2": [38, 58, 65, 70, 83, 92, 123, 140, 156, 164, 215, 217, 252, 286, 300, 310, 358, 389, 424, 429, 569, 659, 668, 900, 900, 985, 996]}}, "density_of_states": {"bin_width_cm-1": 100, "percent_of_modes": [13, 20, 16, 16, 6, 5, 4, 3, 6, 7, 1], "percent_imaginary": 1.4}, "mean_frequency_cm-1": null, "zero_point_energy_meV_per_atom": null, "vibrational_entropy_J_per_K_mol_atoms": null, "isochoric_heat_capacity_J_per_K_mol_atoms": null}, "ground_state": {"method": "r²SCAN", "program": "our DFT code", "energy_above_hull_meV_per_atom": 72, "magnetic_order": "none"}, "notes_on_the_results": {"notes": ["There are imaginary modes at 3 of the 6 wavevectors that were calculated. The lowest calculated mode is 34i cm⁻¹ at q = (1/2, 1/2, 0). It has 72% of its kinetic energy on Ba and 26% on O. Ba moves furthest. So the crystal would distort at 0 K, unless zero-point motion prevents it. Heat can make such a structure stable, which harmonic phonons can't show.", "The sums over the modes don't count as values, since they need every mode to be real. With every imaginary mode, which is 1.4% of all, taken as a real one of the same size, the sums over the zone give a mean frequency of 375 cm⁻¹, a zero-point energy of 69.7 meV per atom, and at 298 K an entropy of 23.4 and a heat capacity of 18.6 J/(K·mol of atoms). The lowest gap in the spectrum runs from 733 to 836 cm⁻¹.", "The remaining notes are on the crystal's structure and ground state.", "The crystal lies 72 meV per atom above another structure of this formula, one from the Materials Project in space group C222."]}, "run_times": {"this_property": ["Our DFT code, r²SCAN single point, 21 runs (9 atoms, 128 k-points): 20 to 25 s each on 4 vCPUs (AMD EPYC), summing to 7.6 min.", "Our DFT code, r²SCAN single point, 60 runs (18 atoms, 64 k-points): 9 to 16 s each on 16 vCPUs (AMD EPYC), summing to 12 min.", "Our DFT code, r²SCAN DFPT permittivity and Born charges with their ground state (9 atoms, 60 k-points, further k-points of its own for the field's response): 11 s on 16 vCPUs (AMD EPYC).", "phonopy, phonon spectrum and thermal properties from given force constants (9 atoms): 3 s on 4 vCPUs (AMD EPYC).", "phonopy, phonon density of states from given force constants (9 atoms): 3 s on 4 vCPUs (AMD EPYC).", "phonopy, phonon dispersion from given force constants (9 atoms): 1 s on 4 vCPUs (AMD EPYC).", "Together these used 3.9 vCPU-hours."]}}